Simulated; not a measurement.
{"formula": "Ag3AuSe2", "space_group": "I4_132", "property": "large polarons", "method": {"name": "r²SCAN, by Fröhlich's model and Feynman's solution of it, from the band masses, the Born charges and the vibrations at Γ", "program": "dft", "known_error": "In our tests on six simple semiconductors and halides, the electrons' coupling lay within 20% of the value that follows from measurements in five (listed by Devreese, arXiv:cond-mat/0004497) and was half of it in CuCl (whose measured phonon we took from memory), and holes, edges of d or f bands and compounds of Pb, Bi or Po weren't tested."}, "notes": ["Spin–orbit coupling is left out. Where an edge is made of the levels of Au or Se, other than s levels, it can change that carrier's mass severalfold, and the other values change with the mass.", "Masses are in electron masses, at the polar phonons' energy from each band edge, and α is the Fröhlich coupling. The model leaves out short-range forces, which can trap a carrier whatever its α.", "The remaining notes are on the crystal's structure and ground state.", "r²SCAN puts Cu's and Ag's filled d levels too high, so such a compound's gap is typically 0.6 to 1.1 eV too narrow, and can close."], "caution": "Some of these results are doubtful; see the notes after them.", "values": {"electron_frohlich_coupling": null, "electron_polaron_binding_meV": null, "electron_polaron_mass_m_e": null, "hole_frohlich_coupling": null, "hole_polaron_binding_meV": null, "hole_polaron_mass_m_e": null, "mean_longitudinal_polar_phonon_meV": null}, "structure": {"cell": {"a": 10.036}, "sites": [["Ag", "24f", 0.3708, 0, 0.25], ["Au", "8a", 0.125, 0.125, 0.125], ["Se", "16e", 0.2675, 0.2675, 0.2675]], "relaxed_in": "r²SCAN", "starting_structure": "a measured one from the Crystallography Open Database"}, "ground_state": {"method": "r²SCAN", "program": "dft", "energy_above_hull_meV_per_atom": 0, "magnetic_order": "none"}, "notes_on_the_results": {"notes": ["A polar vibration is so soft that the coupling depends on small errors in the forces. The lowest polar one lies at 31 cm⁻¹, and its kinetic energy is 53% Au, 37% Se and 11% Ag. Adding (2.5 meV)² to the square of each vibration's energy changes the coupling by more than our limit of 8%.", "ε∞ is 13.03 and ε₀ is 22.3, and 1/ε∞ − 1/ε₀, as a mean over directions, is 0.0319. The longitudinal polar modes that screen most lie between 5 and 17 meV. One mean stands for them only roughly. Of all this, only ε∞ counts as a value.", "Electrons, at Γ: the conductivity mass is 0.17, and α uses ⟨√m⟩² = 0.17. Summed over the polar modes, α is 0.42, and with a mean phonon of 14 meV the length √(ħ/2mω) is 39.5 Å. The polaron is bound by 6.0 meV, and its mass is 0.19. None of these numbers for the electrons counts as a value, since they rest on that soft vibration.", "Holes, at Γ: the conductivity mass is 0.91, and α uses ⟨√m⟩² = 0.92, over 2 bands. Summed over the polar modes, α is 0.98, and with a mean phonon of 14 meV the length √(ħ/2mω) is 17.2 Å. The polaron is bound by 13.9 meV, and its mass is 1.1. By direction and band, the masses run from about 0.33 to 2.6 or more, so one mass stands for them only roughly. None of these numbers for the holes counts as a value, since they rest on that soft vibration.", "With so narrow a calculated gap, ε∞ and a light band's mass can be far off, and the polarons' values with them.", "The remaining notes are on the crystal's structure and ground state.", "The ground state's band edges weren't searched for again with spin–orbit coupling, so its gap with that may be too wide."]}, "run_times": {"this_property": ["r²SCAN DFPT Γ-point phonons, permittivity and Born charges with their ground state (24 atoms, 5×5×5 k-mesh, further k-points of its own for the field's response): 10 min on 16 vCPUs (Intel Xeon).", "r²SCAN single point with band energies (24 atoms, 4×4×4 k-mesh, bands at 49 k-points): 51 s on 16 vCPUs (Intel Xeon).", "Together these used 2.9 vCPU-hours."]}}